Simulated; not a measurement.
{"formula": "Ir3Ge", "space_group": "I4/mcm", "property": "surface energy and work function", "of": {"face": "(1 1 0)", "terminations": ["Ir2Ge2, with Ir at 1.40 Å beneath it as cut", "Ir, with 2 Ir at 0.47 Å beneath it as cut"]}, "method": {"name": "r²SCAN on a slab", "program": "dft", "known_error": "In our r²SCAN tests, work functions were 0.2 eV too low on average and up to 0.7 (37 faces of 16 crystals), and five elements' mean surface energies within 21% of measurement; compounds' are untested."}, "notes": ["The surface stress is rough: in our test on one face of a metal, it went from 0.8 to 1.9 N/m with the mesh and the thickness.", "The cut breaks 29.4 Ir–Ir (2.72 to 2.81 Å) and 26.2 Ir–Ge (2.48 to 3.11 Å) bonds per nm², for the two new faces together.", "The slab's two sides differ, so its energy and stress are their means, and any pair of numbers is in the order of the terminations.", "The slab is bare and stoichiometric. A learned potential (PET-OMat) chose its cut and starting positions, from which r²SCAN relaxed it, with its middle held. A reconstruction may have been missed, and no other thickness was tried.", "The values leave out spin–orbit coupling."], "values": {"mean_surface_energy_J_per_m2": 2.76, "work_function_eV": [4.71, 5.3], "mean_tensile_surface_stress_averaged_over_directions_N_per_m": 2.6, "outer_atoms_move_out_from_slab_middle_A": [{"Ir": -0.11, "Ge": 0.03}, {"Ir": -0.23}]}, "structure": {"cell": {"a": 5.283, "c": 8.183}, "sites": [["Ir", "4a", 0, 0, 0.25], ["Ir", "8h", 0.1873, 0.6873, 0], ["Ge", "4b", 0, 0.5, 0.25]], "relaxed_in": "r²SCAN", "starting_structure": "a calculated one from the Open Quantum Materials Database", "slab": {"atoms": 24, "thickness_A": 11.2, "surface_cell": {"a": 5.54, "b": 5.54, "gamma": 95.2}}}, "ground_state": {"method": "r²SCAN", "program": "dft", "energy_above_hull_meV_per_atom": 71, "magnetic_order": "none"}, "notes_on_the_results": {"notes": ["Another cut of this face gives 2.62 J/m².", "Another cut of this face gives 2.69 J/m²."]}, "run_times": {"this_property": ["The learned potential PET-OMat, first guess at the structure, which DFT may not use (8 atoms): 10 s on 4 vCPUs (AMD EPYC).", "The learned potential PET-OMat, screening and relaxations of candidate slabs, 3 runs (at most 112 atoms): from 31 s (1 face) to 3.2 min (12 faces) on 16 vCPUs (AMD EPYC), summing to 4.7 min.", "r²SCAN relaxation in a fixed cell, 5 runs (24 atoms, 49 k-points, cell with vacuum): from 33 s to 62 s (both of those: 5 steps) on 16 vCPUs, summing to 3.9 min.", "r²SCAN single point, 4 runs: from 55 s (8 atoms, 1,650 k-points) to 3.2 min (24 atoms, 110 k-points, cell with vacuum) on 4 vCPUs, summing to 6.5 min.", "r²SCAN single point, 4 runs (24 atoms, cell with vacuum): from 24 s (121 k-points) to 59 s (100 k-points) on 16 vCPUs, summing to 2.4 min.", "Together these used 3.4 vCPU-hours.", "These runs were for 5 cuts of its faces together."]}}